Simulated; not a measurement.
{"formula": "Ba3Se4I2", "space_group": "C2/c", "property": "Bader charges", "method": {"name": "r²SCAN+rVV10, with Bader's analysis of the density", "program": "our DFT code", "known_error": "In our tests on over 100 crystals, our DFT code's and VASP's mean charges of an element differed by 0.01 e in the median, and by about 0.3 e at most, in perchlorates, where our DFT code's match a calculation with all the electrons."}, "notes": ["A Bader charge is not an oxidation state: in a salt it's usually smaller, and in an alloy it also counts how the atoms share the space.", "Our own script averages the atoms' charges, and gives any maximum of the density on a bond between two like atoms of a non-metal or metalloid to those atoms.", "The values leave out spin–orbit coupling.", "The remaining notes are on the crystal's structure and ground state.", "The gap in r²SCAN+rVV10 is typically 20 to 30% too narrow, by our tests."], "values": {"mean_charges_e": {"Ba": 1.47, "Se": -0.73, "I": -0.75}, "mean_basin_volumes_Å3": {"Ba": 27.9, "Se": 33.8, "I": 52.0}}, "structure": {"cell": {"a": 15.176, "b": 10.429, "c": 8.385, "beta": 103.35}, "sites": [["Ba", "4e", 0, 0.1645, 0.25], ["Ba", "8f", 0.1727, 0.4041, 0.7436], ["Se", "8f", 0.0374, 0.3986, 0.9995], ["Se", "8f", 0.1968, 0.295, 0.3857], ["I", "8f", 0.1325, 0.0983, 0.928]], "relaxed_in": "r²SCAN+rVV10", "starting_structure": "a calculated one from the Open Quantum Materials Database"}, "ground_state": {"method": "r²SCAN+rVV10", "program": "our DFT code", "energy_above_hull_meV_per_atom": 0, "magnetic_order": "none"}, "run_times": {"this_property": ["Our DFT code, r²SCAN+rVV10 single point with Bader charges (18 atoms, 64 k-points): 24 s on 16 vCPUs (AMD EPYC)."]}}